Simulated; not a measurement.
{"formula": "ZrNbAs", "space_group": "Pnma", "property": "plasma frequency and Fermi velocity", "method": {"name": "r²SCAN", "program": "The DFT code and BoltzTraP2 26.3.1", "known_error": "In our tests on 28 metals, its plasma frequencies missed the measured ones by 13% in the median and were mostly too high, most of all in the magnets Fe and FeSn, at 1.7 and 2.6 times the measured."}, "notes": ["BoltzTraP2 interpolated the bands from 1092 irreducible k-points. The sums over the Fermi surface are at 300 K, without spin–orbit coupling. The plasma frequency is Drude's, unscreened. All electrons are taken to have one mean free path λ, which isn't calculated. Correlations that make electrons heavier are left out."], "values": {"plasma_frequency_eV": 3.09, "rms_fermi_velocity_1e5_m_per_s": 3.78, "resistivity_times_mean_free_path_1e-16_ohm_m2": 21.1, "lowest_plasma_frequency_eV": 2.71, "highest_plasma_frequency_eV": 3.28, "resistivity_times_mean_free_path_along_best_axis_1e-16_ohm_m2": 18.4, "resistivity_times_mean_free_path_along_worst_axis_1e-16_ohm_m2": 26.3}, "structure": {"cell": {"a": 7.045, "b": 3.645, "c": 8.539}, "sites": [["Zr", "4c", 0.0433, 0.25, 0.1676], ["Nb", "4c", 0.1343, 0.25, 0.5596], ["As", "4c", 0.2539, 0.25, 0.858]], "relaxed_in": "r²SCAN", "starting_structure": "a calculated one, made by putting other elements into a structure from the Materials Project or the Crystallography Open Database and relaxing it with the learned potential PET-OMat"}, "ground_state": {"method": "r²SCAN", "program": "dft", "energy_above_hull_meV_per_atom": 0, "magnetic_order": "none"}, "notes_on_the_results": {"notes": ["The plasma frequency is 3.28 eV along a, 3.25 along c and 2.71 along b, with a root mean square of 3.09. On their own k-mesh, these sums have 0.47 states per eV and atom at the Fermi level.", "The resistivity times λ is 18.4 × 10⁻¹⁶ Ω m² along a, 20.0 along c and 26.3 along b, with a harmonic mean of 21.1."]}, "run_times": {"this_property": ["r²SCAN single point with band energies, 7 runs (12 atoms, 192 k-points): from 8 s (bands at 75 k-points) to 34 s (bands at 1,092 k-points) on 16 vCPUs (AMD EPYC), summing to 2.1 min.", "BoltzTraP2, band interpolation and Boltzmann transport, 4 runs (12 atoms): from 4 s (8 bands, 75 irreducible k-points) to 10 s (7 bands, 1,092 irreducible k-points) on 4 vCPUs (AMD EPYC), summing to 23 s.", "Together these used 35 vCPU-minutes."]}}